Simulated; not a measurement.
{"property": "XPS core-level shifts at a defect", "host": "wurtzite GaN", "formula": "GaN", "space_group": "P6_3mc", "defect": "Ca on a site of Ga", "symbol": "Ca_Ga(-1)", "charge": -1, "series": ["Core-level shifts of the host's atoms around a guest on a site of Ga in wurtzite GaN"], "method": "Every value is calculated by DFT, and not measured, in the plane-wave PAW program VASP 6.6.1. The cell has 156 sites, on a lattice from r²SCAN in our DFT code, with one mean-value k-point, a cutoff of 410 eV, a finer grid for the density than usual and the PAW files Ca_sv, Ga_d_GW and N. The start is the lowest state of this charge in an earlier search of many sites, shapes and spins, in r²SCAN and HSE06. Its relaxation is in the meta-GGA r²SCAN, as a closed shell. That state's bonds, charges and core levels are used to choose at most three atoms, within 5.5 Å of the defect. On that structure, r²SCAN, the screened hybrid HSE06 and the GGA PBEsol give each one's binding energy as the difference of two total energies (ΔSCF), without and with a whole core hole. Its electron leaves the cell, the valence electrons relax, and the atoms and the other core electrons are held. The hole has no spin, and there is no spin–orbit coupling. Such an energy holds a constant of the PAW file, so only its shift is given, from a reference in the same supercell. Our own code aligns each cell with the perfect one by its far atoms' core levels, and takes out the potential of a charged defect's images, as Kumagai and Oba's point charges (Phys. Rev. B 89, 195205) in the crystal's calculated static permittivity. Bader charges are from critic2, with the smooth valence density summed in the whole density's basins, so they can differ from all-electron ones. The warm-ups start from neutral atoms' density, which in a charged cell draws a harmless warning from VASP's mixer (BRMIX).", "definitions": "A positive shift is to a higher binding energy. It's that between two peaks of one sample, with one Fermi level, in the limit of few defects. A defect that moves the Fermi level also moves all the peaks together, which isn't counted. A charged defect's own potential is counted, with no screening by free carriers or by a nearby defect of the other sign. The initial-state part is from the Kohn–Sham core level in the ground state, and the screening part is the rest, which is negative where the electrons screen the hole better than at the reference. The final state is the one that an SCF with a closed shell reached, and there are no satellites, widths or intensities. Few atoms lie beside a dilute defect, so a shift doesn't show that its peak could be seen. A small v is a vacancy.", "lab_check": "This method missed its lab check, whose mark was a mean miss of 25%. On 36 shifts of a host's atom with one or two known bonds changed, r²SCAN's mean miss was 0.63 eV, or 56% of the measured shifts' mean size (59% in HSE06 and 52% in PBEsol). Of the 34 that were measured at 0.3 eV or more, it gave 33 the right sign and 1 almost no shift, but it gave the smaller shift of Si–H in silicon the wrong sign. All are lines of O, C, Si, Ge or As, so no metal's line was checked, and none was measured at a lone defect in a bulk crystal. They are of the same bond at a surface, at an interface or in a film, where its strain, screening and charge differ. Our shift was too large in 13 of the 14 where our defect was charged (mostly O–H), and too small in 15 of the 22 where it was neutral. On 6 shifts between two forms of a guest, mostly in heavily doped or implanted samples, r²SCAN's mean miss was 2.55 eV (89%), with every sign right. Most of that miss is from two shifts in SiO₂ between forms of opposite charge, which it made about 2.5 times too large.", "known_error": "In our tests in r²SCAN, a cell about twice as large moved 35 shifts at 16 charged defects by a mean 0.02 eV (1.5% of their mean size) and at most 0.08, and 12 shifts at 6 neutral ones by a mean 0.04 eV (6%) and at most 0.15, at a deep defect in silicon. A cutoff of 600 eV with harder PAW files for the light elements moved 20 shifts by a mean 0.01 eV (0.7%). Like atoms' core levels in the perfect cells differ by up to 0.04 eV, and mostly by under 0.01, so a shift of under 0.1 eV means little. Searching 61 defects again, with three times the random moves, found a lower state at 7 of their 183 stable charges (4%).", "notes": ["Ca's own line isn't given, as this defect is the reference for Ca's other forms in this crystal."], "lines": [{"line": "N 1s", "atom": "N2", "which": "the N whose bonds the defect changes most, or one of several such, which is on or near a site of its own, 2.2 Å from the nearest part of the defect", "neighbours_in_r²SCAN": "3 Ga at 1.88 to 1.89 Å and 1 Ca at 2.22 Å", "Bader_charge_in_r²SCAN_e": -1.67, "against": "the line of N in the perfect crystal", "shift_eV": {"r²SCAN": -1.3, "HSE06": -1.32, "PBEsol": -1.26}, "agreement_between_methods": "The three methods agree on the sign. They span 0.06 eV, or 5% of their mean size.", "parts_in_r²SCAN_eV": {"initial_state": -1.43, "screening": 0.13}, "alignment_and_images_included_in_r²SCAN_eV": -0.31, "reference_sites_in_r²SCAN": [{"neighbours": "4 Ga at 1.95 Å", "Bader_charge_e": -1.61}]}, {"line": "Ga 2p", "atom": "Ga12", "which": "of the Ga at and around the defect, the one with the largest initial-state shift, which is on or near a site of its own, 3.2 Å from the nearest part of the defect", "neighbours_in_r²SCAN": "4 N at 1.88 to 1.96 Å", "Bader_charge_in_r²SCAN_e": 1.61, "against": "the line of Ga in the perfect crystal", "shift_eV": {"r²SCAN": -0.51, "HSE06": -0.51, "PBEsol": -0.49}, "agreement_between_methods": "The three methods agree on the sign. They span 0.02 eV, or 4% of their mean size.", "parts_in_r²SCAN_eV": {"initial_state": -0.49, "screening": -0.02}, "alignment_and_images_included_in_r²SCAN_eV": -0.3, "reference_sites_in_r²SCAN": [{"neighbours": "4 N at 1.95 Å", "Bader_charge_e": 1.61}]}], "structure_in_r²SCAN": {"shape": "One Ca lies on a 4-fold site of Ga, with 4 N at 2.22 to 2.24 Å.", "largest_force_eV_per_Å": 0.02, "triplet_above_the_closed_shell_at_this_structure_and_k_point_eV": 3.1, "nearest_and_most_shifted_atoms": {"columns": "atom, x, y and z (Å from the defect's middle), Bader charge (e), and initial-state shift (eV; Ga 2p and N 1s) from its own site in the perfect crystal, or for one of the defect's own atoms from its reference", "rows": ["Ca1 0.000 0.000 0.000 +1.43 –", "N2 -1.836 -1.053 -0.675 -1.67 -1.43", "N3 1.835 -1.056 -0.673 -1.67 -1.43", "N4 0.000 2.118 -0.673 -1.67 -1.42", "N5 -0.004 -0.001 2.243 -1.67 -1.32", "N6 0.001 0.003 -3.123 -1.62 -0.20", "Ga7 1.639 -0.943 -2.552 +1.60 -0.48", "Ga8 -1.640 -0.942 -2.554 +1.60 -0.48", "Ga9 0.001 1.894 -2.552 +1.60 -0.48", "Ga10 1.633 -2.787 0.048 +1.61 -0.48", "Ga11 1.600 2.806 0.050 +1.61 -0.49", "Ga12 -1.640 -2.783 0.046 +1.61 -0.49", "Ga13 -1.599 2.809 0.047 +1.61 -0.48", "Ga14 3.235 -0.021 0.049 +1.61 -0.48", "Ga15 -3.238 -0.021 0.046 +1.61 -0.48", "Ga16 1.594 -0.920 2.684 +1.61 -0.46"]}, "primitive_cell_Å": ["3.1839 0.0000 0.0000", "-1.5920 2.7574 0.0000", "0.0000 0.0000 5.1846"], "supercell_matrix": [[3, -1, 1], [-2, -3, 2], [1, -2, -2]], "nearest_image_Å": 12.6}, "run_times": ["r²SCAN relaxation in VASP, with core levels and a triplet's single point (156 atoms): 1,122 s on 16 vCPUs (AMD EPYC).", "r²SCAN relaxation of the perfect cell in VASP, with core levels (156 atoms): 701 s on 16 vCPUs (AMD EPYC).", "r²SCAN single point in VASP, and its Bader charges in critic2, 2 runs (156 atoms): 464 to 605 s each on 16 vCPUs (AMD EPYC).", "r²SCAN single points without a core hole and with each, in VASP, from a semilocal warm-up, 3 runs (156 atoms): 820 to 1,093 s each on 16 vCPUs (AMD EPYC).", "HSE06 single point without a core hole, in VASP, from a semilocal warm-up, 2 runs (156 atoms): 2,534 to 3,015 s each on 16 vCPUs (AMD EPYC).", "HSE06 single point with a core hole, in VASP, from a semilocal warm-up, 4 runs (156 atoms): 1,786 to 2,470 s each on 16 vCPUs (Intel Xeon).", "PBEsol single points without a core hole and with each, in VASP, from a semilocal warm-up, 3 runs (156 atoms): 486 to 920 s each on 16 vCPUs (AMD EPYC).", "PBEsol single point without a core hole, in VASP, from a semilocal warm-up (156 atoms): 181 s on 16 vCPUs (Intel Xeon)."]}